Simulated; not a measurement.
{"formula": "Zr2Fe3Al", "space_group": "R-3m", "property": "magnetic ground state among collinear orders", "method": {"name": "r²SCAN", "program": "dft", "known_error": "On metals of V to Ni other than oxides and halides in our tests, it told rightly whether a magnet has a net moment or is an antiferromagnet in 82 of 96, made strong magnets' net moments 14% too large on average, and gave moments to 13 of 22 that have no magnetic order. Its competing phases and elements may have used any of our builds. Put on one zero, their energies agreed within 0.13 meV per atom in nine of ten, but about one magnetic run in fifty ended in another state."}, "notes": ["The moments are spins alone, and a site's is that within a sphere whose radius is about 0.4 of its atom's shortest bond.", "r²SCAN puts the magnetic metals Cr, Fe and Co too low in energy beside many of their compounds, so one that has been made can seem unstable, most of all where that element is among its competing phases.", "Plain r²SCAN's moments in the antiferromagnetic metals that we tested were about right where the measured ones are large, but 1 to 2 μB too high where those are about 2 μB or less. Plain r²SCAN also gives moments, small or large, to many metals that have no magnetic order."], "caution": "Some of these results are doubtful; see the notes after them.", "values": {"magnetic_order": "antiferromagnetic", "kind_of_order_is_decided_in_this_method": true, "net_moment_μB_per_formula_unit": 0.0, "site_moments_μB": {"Zr": [0.28, -0.28], "Fe": [2.42, -2.42]}, "list_of_orders": [{"order": "the ground state's order (spins opposed in none of the Fe–Fe pairs at 2.52 Å and all at 4.44 Å)", "energy_meV_per_magnetic_atom": -7.9}, {"order": "parallel spins on Fe with Zr opposed", "energy_meV_per_magnetic_atom": 0}, {"order": "spins opposed in 1/3 of the Fe–Fe pairs at 2.52 Å and 2/3 at 4.44 Å", "energy_meV_per_magnetic_atom": 137}, {"order": "spins opposed in 1/3 of the Fe–Fe pairs at 2.52 Å and 5/6 at 4.44 Å", "energy_meV_per_magnetic_atom": 141}]}, "structure": {"cell": {"a": 5.037, "c": 12.55}, "sites": [["Zr", "6c", 0, 0, 0.378], ["Fe", "9d", 0.5, 0, 0.5], ["Al", "3a", 0, 0, 0]], "relaxed_in": "r²SCAN", "starting_structure": "a calculated one from the Alexandria database"}, "ground_state": {"method": "r²SCAN", "program": "dft", "energy_above_hull_meV_per_atom": 15}, "notes_on_the_results": {"notes": ["By their coarse meshes of k-points, the list's energies can be several meV off.", "The crystal lies 15 meV per atom above another structure of this formula, one from the Materials Project in space group P6_3/mmc.", "Spins are parallel out to 4.36 Å, and opposed in all of the Fe–Fe pairs at 4.43 Å and in none at 5.04 Å. The spins form alternating (001) layers, 4.2 Å apart.", "This is the lowest state found from 16 collinear starts. The list's distances and energies, per Fe, are from rougher runs with fewer k-points, on the structure relaxed from parallel spins. With the two compared states relaxed and with the full k-points, this state lies 9.8 meV per Fe below the state whose large Fe spins are parallel. The list leaves out further states, from +146 up."]}}